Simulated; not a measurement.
{"formula": "Mn2Au3Al3", "space_group": "P6_3/mcm", "property": "Bader charges", "method": {"name": "r²SCAN, with Bader's analysis of the density", "program": "our DFT code", "known_error": "In our tests on over 100 crystals, our DFT code's and VASP's mean charges of an element differed by 0.01 e in the median, and by about 0.3 e at most, in perchlorates, where our DFT code's match a calculation with all the electrons."}, "notes": ["A Bader charge is not an oxidation state: in a salt it's usually smaller, and in an alloy it also counts how the atoms share the space.", "Our own script averages the atoms' charges, and gives any maximum of the density on a bond between two like atoms of a non-metal or metalloid to those atoms.", "Electrons between the atoms, as in an electride, count as an atom's unless the density has a maximum there.", "The values leave out spin–orbit coupling.", "The remaining notes are on the crystal's structure and ground state.", "r²SCAN can give a metal moments that are too large, or that the real one lacks, and can choose the wrong order."], "values": {"mean_charges_e": {"Mn": 0.8, "Au": -2.32, "Al": 1.79}, "mean_basin_volumes_Å3": {"Mn": 11.6, "Au": 29.8, "Al": 8.4}}, "structure": {"cell": {"a": 7.6, "c": 5.509}, "sites": [["Mn", "4d", "1/3", "2/3", 0], ["Au", "6g", 0.3599, 0, 0.25], ["Al", "6g", 0.707, 0, 0.25]], "relaxed_in": "r²SCAN", "starting_structure": "a calculated one from the Alexandria database"}, "ground_state": {"method": "r²SCAN", "program": "our DFT code", "energy_above_hull_meV_per_atom": 64, "magnetic_order": "ferromagnetic"}, "run_times": {"this_property": ["Our DFT code, r²SCAN single point with Bader charges (16 atoms, 432 k-points, spin-polarised): 54 s on 16 vCPUs (Intel Xeon)."]}}